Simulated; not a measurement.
{"formula": "TaVMn2Fe2Ge2", "space_group": "P-4m2", "property": "orbital make-up of the electronic states", "method": {"name": "r²SCAN, with Löwdin's projections of the states", "program": "our DFT code", "known_error": "In our tests on 61 crystals, our DFT code and VASP agreed within 0.05 eV on a centre and 1 point on a share nine times in ten, but another choice of orbitals often changes a share by 10 to 60% of itself, and typically moves a centre by 0.1 eV, or by 0.3 for an early metal's d and 0.7 for a metal's p."}, "notes": ["Our DFT code projects the states on free atoms' orbitals, made orthogonal by Löwdin's method, and our own script averages over energy, so counts and shares are approximate.", "A shell's centre is the mean energy of the middle 80% of its filled states, over all its element's atoms, and its marks are the means around their 10% and 90% points. Its count includes its share of the bonds, so a formally empty shell has one too.", "Energies are from the Fermi level, and states are counted down to −12 eV, or −17 for Ta 5d, V 3d, Ge 4s and Ge 4p. A shell may have gaps between its marks, so its centre is a mean and needn't be a level. Weight in a distant band can pull a mark far out, and the centre too.", "Densities of states are of both spins, and are converged to about 5%, except beside narrow peaks and in dips. Those at the Fermi level are averaged over about 0.1 eV, so beside a steep edge they take in its tail.", "The rest of the states lies in shells that aren't named, such as most elements' outer s, or in no orbital, as between the atoms. Most metals' empty p shells aren't projected on, so their neighbours' counts and shares take in part of that weight.", "These states are calculated without spin–orbit coupling, which would split Ta 5d.", "The remaining notes are on the crystal's structure and ground state.", "r²SCAN puts the magnetic metals Cr, Fe and Co too low in energy beside many of their compounds, so one that has been made can seem unstable, most of all where that element is among its competing phases.", "r²SCAN can give a metal moments that are too large, or that the real one lacks, and can choose the wrong order."], "caution": "The crystal's structure or ground state is in some doubt; see the notes after the results.", "structure": {"cell": {"a": 3.78, "c": 7.684}, "sites": [["Ta", "1a", 0, 0, 0], ["V", "1c", 0.5, 0.5, 0.5], ["Mn", "2g", 0, 0.5, 0.2602], ["Fe", "2g", 0, 0.5, 0.7416], ["Ge", "1b", 0.5, 0.5, 0], ["Ge", "1d", 0, 0, 0.5]], "relaxed_in": "r²SCAN", "starting_structure": "a calculated one from the Open Quantum Materials Database"}, "values": {"filled_shells": {"Ta 5d": {"electrons_per_atom": 4.2, "centre_eV": -3.16, "lower_mark_eV": -6.6, "upper_mark_eV": -0.9}, "V 3d": {"electrons_per_atom": 3.9, "centre_eV": -2.31, "lower_mark_eV": -4.7, "upper_mark_eV": -0.7}, "Mn 3d": {"electrons_per_atom": 5.8, "centre_eV": -2.73, "lower_mark_eV": -4.6, "upper_mark_eV": -1.0}, "Fe 3d": {"electrons_per_atom": 6.8, "centre_eV": -2.87, "lower_mark_eV": -4.6, "upper_mark_eV": -0.9}, "Ge 4s": {"electrons_per_atom": 1.4, "centre_eV": -10.1, "lower_mark_eV": -11.3, "upper_mark_eV": -5.7}, "Ge 4p": {"electrons_per_atom": 3.3, "centre_eV": -4.31, "lower_mark_eV": -6.5, "upper_mark_eV": -1.3}}, "states_at_the_fermi_level_per_eV_per_atom": 0.56, "mean_states_per_eV_per_atom_in_ranges_from_the_fermi_level": {"−1.5 to 0 eV": 0.66, "−0.3 to 0 eV": 0.42, "0 to 0.3 eV": 0.71, "0 to 1.5 eV": 0.87}, "shares_at_the_fermi_level_percent": {"Fe 3d": 35, "Mn 3d": 24, "Ta 5d": 16, "V 3d": 9, "Ge 4p": 3, "Ge 4s": 2, "the rest": 11}, "states_at_the_fermi_level_per_eV_per_atom_of_its_element": {"Ta 5d": 0.72, "V 3d": 0.42, "Mn 3d": 0.54, "Fe 3d": 0.79, "Ge 4s": 0.039, "Ge 4p": 0.063}}, "ground_state": {"method": "r²SCAN", "program": "our DFT code", "energy_above_hull_meV_per_atom": 141, "magnetic_order": "ferrimagnetic", "kind_of_order_is_decided_in_this_method": false}, "notes_on_the_results": {"notes": ["Within 1.5 eV of the Fermi level the density of states, per eV and atom and averaged over about 0.1 eV, is highest (1.07) at the upper end of that range. Within 1.5 eV of the Fermi level it is lowest (0.37) at −0.25 eV.", "The remaining notes are on the crystal's structure and ground state.", "The crystal's relaxation moved far from the starting structure.", "The magnetic order is undecided, since the lowest states are too close to rank with confidence."]}, "run_times": {"this_property": ["Our DFT code, r²SCAN single point with density of states (8 atoms, 405 k-points, 2,601-point k-mesh for the density of states, spin-polarised): 48 s on 16 vCPUs (AMD EPYC)."]}}